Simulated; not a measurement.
{"formula": "Sr6SnO8", "space_group": "Fm-3m", "property": "Seebeck coefficient against doping and temperature", "of": {"carriers": "electrons"}, "method": {"name": "Boltzmann equation at a constant relaxation time, on HSE06's bands with spin–orbit coupling, as our own script fitted them to its levels and r²SCAN's", "program": "The DFT code and BoltzTraP2 26.3.1"}, "notes": ["BoltzTraP2 interpolated the bands from 44 k-points that symmetry leaves distinct, and misses further points near the edges by about 4 meV.", "Each mass is that of one parabolic band with as many electrons and the same conductivity or Seebeck coefficient.", "While one sign of carrier conducts, the coefficient depends on how the relaxation time changes with energy, and not on its length. The second set of values has scattering in proportion to the density of states, which in doped crystals missed measurements by more, nearly always falling short, and sometimes had the wrong sign.", "The highest power factor is sought among the dopings of 10¹⁷ to 10²¹ per cm³ that give the coefficient the carriers' own sign, and leave the Fermi level within 0.5 eV of the gap.", "Doping only moves the Fermi level in the static crystal's bands, which is crude at 10²¹ per cm³. Phonon drag and polarons are left out, and whether the crystal can be so doped or so heated isn't calculated.", "The remaining notes are on the crystal's structure and ground state.", "The gap in r²SCAN is typically 20 to 30% too narrow, by our tests."], "caution": "Some of these results are doubtful; see the notes after them.", "values": {"net_doping_per_cm3": [1e+18, 1e+19, 1e+20, 1e+21], "seebeck_coefficient_microvolt_per_K": {"300 K": [-376, -188, -56, null], "600 K": [-466, -271, -105, null], "900 K": [-520, -323, -144, null]}, "seebeck_coefficient_with_scattering_by_density_of_states_microvolt_per_K": {"300 K": [-327, -147, -35, null], "600 K": [-417, -225, -71, null], "900 K": [-470, -275, -103, null]}, "conductivity_over_relaxation_time_1e18_per_ohm_m_s": {"300 K": [0.069, 0.69, 6.5, null], "600 K": [0.067, 0.67, 6.5, null], "900 K": [0.066, 0.65, 6.3, null]}, "fermi_level_above_the_conduction_band_bottom_eV": {"300 K": [-0.05, 0.03, 0.19, null], "600 K": [-0.15, -0.02, 0.18, null], "900 K": [-0.27, -0.09, 0.15, null]}, "conductivity_mass_in_electron_masses": {"300 K": [0.41, 0.41, 0.43, null], "600 K": [0.42, 0.42, 0.44, null], "900 K": [0.43, 0.43, 0.44, null]}, "seebeck_mass_in_electron_masses": {"300 K": [0.4, 0.4, 0.41, null], "600 K": [0.4, 0.4, 0.41, null], "900 K": [0.41, 0.41, 0.41, null]}, "highest_power_factor_over_relaxation_time_1e10_W_per_m_K2_s": {"300 K": 2.6, "600 K": 7.3, "900 K": 13}, "doping_at_that_power_factor_per_cm3": {"300 K": 2e+19, "600 K": 7e+19, "900 K": 1e+20}, "seebeck_coefficient_at_that_power_factor_microvolt_per_K": {"300 K": -129, "600 K": -130, "900 K": -132}, "gap_of_these_bands_eV": 3.96}, "structure": {"cell": {"a": 10.135}, "sites": [["Sr", "24d", 0, 0.25, 0.25], ["Sn", "4a", 0, 0, 0], ["O", "8c", 0.25, 0.25, 0.25], ["O", "24e", 0.2105, 0, 0]], "relaxed_in": "r²SCAN", "starting_structure": "a calculated one, made by putting other elements into a structure from the Materials Project or the Crystallography Open Database and relaxing it with the learned potential PET-OMat"}, "ground_state": {"method": "r²SCAN", "program": "dft", "energy_above_hull_meV_per_atom": 31, "magnetic_order": "none"}, "notes_on_the_results": {"notes": ["The bands are r²SCAN's, corrected by a fit to HSE06's own levels at 45 k-points. Near the edges the fit misses a point that is left out of it by about 15 meV, on average.", "The bands have a gap of 3.96 eV, against a gap of 2.90 eV in r²SCAN with spin–orbit coupling.", "Within 0.3 eV of their bottom, the conduction bands have minima at Γ (one valley). Near the valence band's top the fit misses one of HSE06's own levels by 76 meV.", "A null Seebeck coefficient at one doping is where the Fermi level would lie over 0.5 eV beyond the gap, which wasn't calculated."], "on_the_method": {"known_error": "In our only tests with gaps over 1 eV in r²SCAN, on three oxides and TiCoSb, whose gaps reach 2.2 eV, it fell short of all 14 measured coefficients, typically by a third."}}, "run_times": {"this_property": ["r²SCAN+SOC single point with band energies, 4 runs (15 atoms, 4×4×4 k-mesh): from 8 s (bands at 3 k-points) to 27 s (bands at 68 k-points) on 16 vCPUs (AMD EPYC), summing to 62 s.", "Gaussian-process model of a hybrid's correction to the bands, 4 runs: 1 to 2 s each on 4 vCPUs (AMD EPYC), summing to 7 s.", "HSE06+SOC single point with band energies, 3 runs (15 atoms, 16 k-points, light settings): from 1.7 min (bands at 12 k-points) to 2.8 min (bands at 18 k-points) on 16 vCPUs (AMD EPYC), summing to 6.6 min.", "BoltzTraP2, band interpolation and Boltzmann transport (15 atoms, 18 bands, 44 irreducible k-points): 8 s on 4 vCPUs (AMD EPYC).", "BoltzTraP2, band interpolation and search for valleys (15 atoms, 18 bands, 44 irreducible k-points): 4 s on 4 vCPUs (AMD EPYC).", "Together these used 2.1 vCPU-hours."]}}